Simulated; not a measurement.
{"formula": "MgHg3Te4", "space_group": "P-43m", "property": "relaxed structure and formation energy", "method": {"name": "r²SCAN+rVV10", "program": "our DFT code", "known_error": "On compounds with a large volume per atom in our tests, it missed measured formation enthalpies by 0.06 eV per atom and volumes by 1.7% on average. Its competing phases and elements may have used any of our builds. Put on one zero, their energies agreed within 0.13 meV per atom in nine of ten, but about one magnetic run in fifty ended in another state."}, "notes": ["A learned potential took the relaxation's first steps, and DFT finished it. No distortion of lower symmetry was looked for, except any that an order of spins or orbitals brings, so the crystal may be unstable against one.", "The values with spin–orbit coupling rest on a further run, with no atom moved. All the others leave it out. In our tests on six compounds, our DFT code and VASP differed by 0.01 eV per atom on average in the coupling's effect on the formation energy.", "The hull is built from a list of measured and predicted phases of these elements, in the same method. Most of those were relaxed by a learned potential and then loosely by DFT, which in a few left the potential's cell as it was.", "The formation energy is relative to hcp Mg, solid Hg and trigonal Te.", "Its two gaps alone don't show whether spin–orbit coupling has inverted the bands.", "With spin–orbit coupling a gap in r²SCAN+rVV10 is usually too narrow, unless the bands are inverted, so it needn't be nearer the real one than the gap without."], "caution": "Some of these results are doubtful; see the notes after them.", "values": {"formation_energy_eV_per_atom": -0.365, "energy_above_hull_meV_per_atom": 13, "cohesive_energy_eV_per_atom": 2.12, "band_gap_eV": 0.37, "gap_is_direct": true, "least_direct_gap_eV": 0.37, "density_g_per_cm3": 6.86, "volume_Å3_per_atom": 34.39, "magnetic_order": "none", "formation_energy_with_spin_orbit_eV_per_atom": -0.375, "band_gap_with_spin_orbit_eV": 0.13, "least_direct_gap_with_spin_orbit_eV": 0.13, "dimensions_of_bonding": 3, "is_polar": false, "nearest_neighbours_Å": {"Mg–Te": 2.79, "Hg–Te": 2.83}, "neighbours": {"Mg": "4 Te at 2.79 Å [MgTe₄ tetrahedron]", "Hg": "4 Te at 2.83 Å [HgTe₄ tetrahedron]", "Te": "1 Mg at 2.79 Å and 3 Hg at 2.83 Å"}, "lowest_mixture_of_other_formulas": [{"formula": "HgTe", "space_group": "F-43m", "share_of_atoms": 0.75, "formation_energy_eV_per_atom": -0.161, "structure_is_from": "the Materials Project"}, {"formula": "MgTe", "space_group": "P6_3mc", "share_of_atoms": 0.25, "formation_energy_eV_per_atom": -1.029, "structure_is_from": "the Materials Project"}], "energy_above_that_mixture_meV_per_atom": 13}, "structure": {"cell": {"a": 6.504}, "sites": [["Mg", "1a", 0, 0, 0], ["Hg", "3c", 0, 0.5, 0.5], ["Te", "4e", 0.2473, 0.2473, 0.2473]], "relaxed_in": "r²SCAN+rVV10", "before_relaxation": {"source": "a calculated one, made by putting other elements into a structure from the Materials Project or the Crystallography Open Database and relaxing it with the learned potential PET-OMat", "space_group": "P-43m", "cell": {"a": 6.624}, "sites": [["Mg", "1a", 0, 0, 0], ["Hg", "3c", 0, 0.5, 0.5], ["Te", "4e", 0.2469, 0.2469, 0.2469]]}}, "notes_on_the_results": {"notes": ["With a gap as narrow as this crystal's, r²SCAN+rVV10 can put the wrong valley lowest, as it does in Ge.", "Through its 4 Te, Mg shares corners with 12 Hg. Through its 4 Te, Hg shares corners with 4 Mg and 8 Hg (Hg–Te–Hg 109°).", "Another structure of this formula, one from Alexandria in space group I-42m, lies 1 meV per atom below the crystal, which counts as a tie, and has nearly the same volume.", "No moments survive from a start with parallel spins.", "The band gap is direct, at Γ.", "In r²SCAN+rVV10, a gap as narrow as this crystal's is often half the real one, or less."]}, "run_times": {"relaxation_and_ground_state": ["The learned potential PET-MAD, first guess at the structure, which DFT may not use (8 atoms): 14 s on 4 vCPUs (AMD EPYC).", "Our DFT code, r²SCAN+rVV10 single point, 5 runs (8 atoms): from 6 s (54 k-points, spin-polarised, light settings) to 13 s (32 k-points, spin-polarised) on 4 vCPUs, summing to 48 s.", "Our DFT code, r²SCAN+rVV10 relaxation (8 atoms, 5×5×5 k-mesh, 5 steps): 18 s on 4 vCPUs (Intel Xeon 6975P-C).", "Our DFT code, r²SCAN+rVV10 single point with band energies, 3 runs (8 atoms, 5×5×5 k-mesh): from 8 s (bands at 8 k-points) to 22 s (bands at 36 k-points) on 4 vCPUs, summing to 44 s.", "Our DFT code, r²SCAN+rVV10+SOC single point with band energies, 2 runs (8 atoms, 54 k-points): 32 s (with a search for the band edges over many further k-points) and 89 s (bands at 7 k-points) on 4 vCPUs.", "Together these used 16 vCPU-minutes."]}}